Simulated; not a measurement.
{"formula": "Bi3Mn4O12(NO3)", "space_group": "P312", "property": "refractive index and optical absorption", "method": {"name": "r²SCAN+U+rVV10 by independent particles, moved to HSE06's gap, without excitons, local fields, phonons or spin–orbit coupling", "program": "dft", "known_error": "We have no test on magnets, and in our tests on 54 other crystals with direct gaps over 1.2 eV, it missed the refractive index measured below the gap by 3% on average."}, "notes": ["In a magnet one shift for all transitions is crude, and those within an ion's own shell, which colour many such crystals, are missing. Its magnetic order, with its orbitals, has less symmetry than the given structure, and so adds to any difference between polarisations. Domains, or warmth, would average that part out. Local fields would lower the index and the absorption most for light polarised perpendicular to its layers. In our tests on four layered semiconductors, that index less the one within the layers was 0.2 to 0.6 too high, so a large birefringence may be half the real one, and a small one many times too small or of the wrong sign. If p, d or f levels of Bi form a band edge, spin–orbit coupling mixes them, which can brighten a weak or forbidden transition, though not one that parity forbids, and can shrink the spread between polarisations.", "Spin–orbit coupling, which is left out, narrows the band gap by an estimated 0.12 eV, and may move the onsets by as much.", "The onsets share the error of HSE06's gap. In our tests on 44 magnetic insulators of 3d metals, HSE06 missed the measured gap, mostly an edge of absorption, by 0.7 eV on average, and was usually too wide.", "The remaining notes are on the crystal's structure and ground state.", "In our tests on oxides, the gap in r²SCAN with a U missed measured ones by 0.5 eV on average, and was about as often too wide as too narrow.", "With spin–orbit coupling a gap in r²SCAN+U+rVV10 is usually too narrow, so it needn't be nearer the real one than the gap without.", "r²SCAN+U+rVV10 can choose the wrong magnetic order, or give one to a crystal that really has none."], "caution": "Some of these results are doubtful; see the notes after them.", "structure": {"cell": {"a": 4.961, "c": 13.037}, "sites": [["Bi", "1a", 0, 0, 0], ["Bi", "2g", 0, 0, 0.3565], ["Mn", "2h", "1/3", "2/3", 0.1862], ["Mn", "2i", "2/3", "1/3", 0.1866], ["N", "1d", "1/3", "2/3", 0.5], ["O", "3k", 0.4792, 0.5208, 0.5], ["O", "6l", 0.0008, 0.3634, 0.7297], ["O", "6l", 0.3762, 0.0003, 0.1093]], "relaxed_in": "r²SCAN+U+rVV10 (U = 1.7 eV on Mn)", "starting_structure": "a calculated one from the Open Quantum Materials Database"}, "values": {"refractive_index_at_long_wavelengths": 2.4, "electronic_permittivity": 5.78, "refractive_index_at_589_nm": 2.57, "refractive_index_at_589_nm_by_polarisation": {"across c": 2.61, "along c": 2.48}, "birefringence_at_long_wavelengths": 0.138, "birefringence_at_589_nm": 0.152, "abbe_number": null, "onset_of_direct_absorption_at_1_per_μm_eV": 2.63, "onset_above_band_gap_eV": 0.26, "onset_of_direct_absorption_at_10_per_μm_eV": 3.04, "direct_absorption_at_589_nm_per_μm": 0, "efficiency_of_an_ideal_solar_cell_0.5_μm_thick_by_direct_absorption_percent": 9.7}, "ground_state": {"method": "r²SCAN+U+rVV10", "program": "dft", "energy_above_hull_meV_per_atom": 0, "magnetic_order": "antiferromagnetic"}, "notes_on_the_results": {"notes": ["Every transition is moved up by 0.79 eV, which makes the least direct gap 2.37 eV, as in HSE06. That is also its band gap.", "The transition across r²SCAN+U+rVV10's least direct gap is weak: its Kane energy 2|p|²/m is 0.02 eV, as a mean over polarisations (0.02 across c and 0.00 along c). The first transition at that point whose mean Kane energy is 1 eV or more lies 2.24 eV higher.", "Some polarisation reaches 1 per μm at 2.58 eV, and at 2.92 eV all of them do, a spread of 0.34 eV. By axis, it is first reached at 2.59 eV across c and 2.82 eV along c.", "Up to 9 eV, the mean ε₂, smoothed by 0.1 eV, has peaks of 2.1 at 3.1 eV, 8.3 at 5.2 eV and 6.3 at 7.4 eV.", "The mean index rises by 0.1886 from 656 to 486 nm, for an Abbe number of 8.3, which doesn't count, since the crystal absorbs at or near those wavelengths.", "Sunlight (AM1.5G) offers 7.9 mA/cm² above the band gap of 2.37 eV, of which a film 500 nm thick on a mirror, with no reflection at its front, absorbs 5.1. With only the radiative loss of a perfect absorber with that gap, a film's efficiency would be 9.7%.", "The order of its spins splits polarisations that the given structure makes alike, so the spread of the onsets is unsure, and the birefringence may owe something to that order.", "The remaining notes are on the crystal's structure and ground state.", "In rougher runs, whose k-points may differ, another magnetic order lies only 2.8 meV per Mn above the one that is given, and has a gap in r²SCAN+U+rVV10 that is about 0.4 eV wider.", "The ground state's band edges weren't searched for again with spin–orbit coupling, so its gap with that may be too wide."]}, "run_times": {"this_property": ["HSE06 single point with band energies (46 atoms, 15 k-points, bands at 5 k-points, spin-polarised): 1.9 min on 32 vCPUs (AMD EPYC).", "r²SCAN+U+rVV10 single point with independent-particle optics (46 atoms, 128 k-points, 365 bands, k·p interpolation between the k-points, spin-polarised): 7.8 min on 16 vCPUs (AMD EPYC).", "r²SCAN+U+rVV10 single point with independent-particle optics (46 atoms, 128 k-points, 1 k-point for the optics, 103 empty bands, spin-polarised): 9.3 min on 16 vCPUs (AMD EPYC).", "Together these used 5.6 vCPU-hours."]}}